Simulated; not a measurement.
{"formula": "Hf2ZrFe4Si4", "space_group": "Immm", "property": "electric field gradients and quadrupole couplings", "method": {"name": "r²SCAN", "program": "dft", "known_error": "In our tests on 74 crystals, none a known magnet or with a U, 83 quadrupole couplings lay typically 10% from the measured ones, but small ones can be far off, and in four salts with nearly degenerate d orbitals Fe's Mössbauer splittings were mostly 1.6 to 3 times too large."}, "notes": ["The gradients are for atoms at rest. Vzz is the tensor's principal value of largest size. A coupling is the size of eQVzz/h, for the isotope's tabulated quadrupole moment Q (Stone, IAEA, INDC(NDS)-0833, 2021). A site's number counts its element's sites in the structure's order.", "Spin–orbit coupling is left out, which can move the gradients at and beside Hf. In our tests it moved some heavy elements' by next to nothing, and Bi's in Bi₂Se₃ by over half.", "The gradients are those of the magnetic state, whose order, uneven filling of the orbitals or slight distortion can give a site a gradient or an asymmetry that the structure's symmetry forbids. Where it makes a site's atoms differ, the largest is given. An NQR line leaves out the hyperfine field of that order, which would split it.", "The remaining notes are on the crystal's structure and ground state.", "r²SCAN puts the magnetic metals Cr, Fe and Co too low in energy beside many of their compounds, so one that has been made can seem unstable, most of all where that element is among its competing phases.", "r²SCAN can give a metal moments that are too large, or that the real one lacks, and can choose the wrong order."], "caution": "Some of these results are doubtful; see the notes after them.", "values": {"sites": {"Hf": {"Vzz_1e21_V_per_m2": 6.56, "asymmetry": 0.71, "Vzz_axis": "along b", "isotope": "177Hf", "quadrupole_coupling_size_MHz": 535, "highest_NQR_line_MHz": 108}, "Zr": {"Vzz_1e21_V_per_m2": 3.7, "asymmetry": 0.24, "isotope": "91Zr", "quadrupole_coupling_size_MHz": 15.7, "highest_NQR_line_MHz": 4.67}, "Fe": {"Vzz_1e21_V_per_m2": -4.18, "asymmetry": 0.22}, "Si1": {"Vzz_1e21_V_per_m2": 3.26, "asymmetry": 0.5}, "Si2": {"Vzz_1e21_V_per_m2": -1.43, "asymmetry": 0.13}}}, "structure": {"cell": {"a": 3.654, "b": 6.771, "c": 12.94}, "sites": [["Hf", "4i", 0, 0, 0.3767], ["Zr", "2b", 0, 0.5, 0.5], ["Fe", "8l", 0, 0.202, 0.1753], ["Si", "4g", 0, 0.3103, 0], ["Si", "4j", 0.5, 0, 0.2192]], "relaxed_in": "r²SCAN", "starting_structure": "a calculated one from the Open Quantum Materials Database"}, "ground_state": {"method": "r²SCAN", "program": "dft", "energy_above_hull_meV_per_atom": 27, "magnetic_order": "antiferromagnetic", "kind_of_order_is_decided_in_this_method": false}, "notes_on_the_results": {"notes": ["At Zr, Fe, Si1 and Si2, a coarser mesh of k-points may change the gradient by up to a quarter, or by 0.04 × 10²¹ V/m² where it is small.", "The remaining notes are on the crystal's structure and ground state.", "The magnetic order is undecided, since the lowest states are too close to rank with confidence.", "Against the structure on which the magnetic orders were first compared, the lowest one's relaxation strains the crystal by up to 2.6%."]}, "run_times": {"this_property": ["r²SCAN single point with electric field gradients, 2 runs (11 atoms, spin-polarised): 51 s (648 k-points) and 99 s (1,280 k-points) on 16 vCPUs (AMD EPYC)."]}}